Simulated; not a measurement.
{"formula": "Ge", "crystal": "Ge", "space_group": "Fd-3m", "property": "how much a point defect lowers the lattice thermal conductivity", "of": {"defect": "F on Ge's site", "site": "8a (0.125, 0.125, 0.125)", "charge": -1, "unpaired_electrons": 0, "masses_amu": {"F": 19.0, "Ge": 72.6}, "1e20_per_cm3_as_percent_of_the_atoms": 0.23}, "method": {"programs": "VASP 6.6.1, with our own scripts for the relaxations and force constants", "steps": ["The defect's spin and starting structure were taken from a separate search of ours in VASP, among several structures. By that search's energies in r²SCAN, set against HSE06's band edges, this is its stable charge for Fermi levels from 0.4 to 0.6 eV above the valence-band top, in a gap of 0.76 eV.", "The aim was to relax it in r²SCAN in supercells of 64 and 216 sites, and in HSE06 and PBEsol in 64, in a uniform background charge, and to take its force constants from moving the nearby atoms by ±0.02 Å, for its scattering of phonons. The runs have a cutoff of 420 eV and one k-point, away from Γ, but for r²SCAN's relaxation in the small supercell, which has 4 symmetric ones."], "sites_in_the_supercells": {"small": 64, "large": 216}}, "no_result": "Relaxed in r²SCAN, in the small supercell with 4 symmetric k-points, its highest filled level reaches the lowest empty one of that spin. Its vibrations would then mix those levels, which force constants don't describe.", "structure": {"host": {"cell_in_Å": {"r²SCAN": {"a": 5.68}, "HSE06": {"a": 5.675}, "PBEsol": {"a": 5.701}}, "sites_in_r²SCAN": [["Ge", "8a", 0.125, 0.125, 0.125]], "origin_choice": 2, "starting_structure": "a measured one from the Crystallography Open Database"}}, "notes": ["VASP prints its BRMIX warning once in a charged cell's first, rough run, since that starts from neutral atoms' density. That one is harmless."], "run_times": ["r²SCAN relaxation in VASP, 2 runs (64 atoms): 1,311 to 1,361 s each on 32 vCPUs (AMD EPYC)."]}